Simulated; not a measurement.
{"formula": "CoTi4Se8", "space_group": "C2/m", "property": "relaxed structure and formation energy", "method": {"name": "r²SCAN", "program": "dft", "known_error": "On magnetic metals in our tests, it missed measured formation enthalpies by 0.08 eV per atom and volumes by 2% on average. Its competing phases and elements may have used any of our builds. Put on one zero, their energies agreed within 0.13 meV per atom in nine of ten, but about one magnetic run in fifty ended in another state."}, "notes": ["A learned potential took the relaxation's first steps, and DFT finished it. No distortion of lower symmetry was looked for, except any that an order of spins or orbitals brings, so the crystal may be unstable against one.", "The hull is built from a list of measured and predicted phases of these elements, in the same method. Most of those were relaxed by a learned potential and then loosely by DFT, which in a few left the potential's cell as it was.", "In our tests the cohesive energies of 22 transition metals missed by 0.4 eV per atom on average, and a compound carries its elements' errors in proportion.", "The states at the Fermi level are averaged over about 0.1 eV.", "A label such as Ti1 counts that element's sites, in the structure's order.", "Our list of phases has no other structure of this formula, so none was compared.", "Without a U, r²SCAN can turn an insulating sulfide or selenide with moments into a metal, as r²SCAN did GaV₄S₈ in our tests, though most such metals had no gap in HSE06 either.", "r²SCAN can give a metal moments that are too large, or that the real one lacks, and can choose the wrong order."], "caution": "Some of these results are doubtful; see the notes after them.", "values": {"formation_energy_eV_per_atom": -1.199, "energy_above_hull_meV_per_atom": 0, "cohesive_energy_eV_per_atom": 4.56, "band_gap_eV": 0.0, "states_at_fermi_level_per_eV_per_atom": 0.35, "unenhanced_sommerfeld_coefficient_mJ_per_K2_per_mol_of_atoms": 0.82, "density_g_per_cm3": 5.51, "volume_Å3_per_atom": 20.46, "magnetic_order": "ferromagnetic", "kind_of_order_is_decided_in_this_method": false, "net_moment_μB_per_formula_unit": 1.44, "dimensions_of_bonding": 3, "is_polar": false, "nearest_neighbours_Å": {"Ti–Se": 2.52, "Co–Se": 2.54}, "neighbours": {"Co": "6 Se (4 at 2.54 and 2 at 2.55 Å) and 2 Ti at 2.98 Å [CoSe₆ octahedron]", "Ti1": "6 Se (2 at 2.52, 2 at 2.57 and 2 at 2.60 Å) [TiSe₆ octahedron, angles 87 to 94°]", "Ti2": "6 Se (3 at 2.55, 1 at 2.57 and 2 at 2.60 Å) and 1 Co at 2.98 Å [TiSe₆ octahedron, angles 87 to 93°]", "Se1": "1 Co at 2.55 Å and 3 Ti (1 at 2.57 and 2 at 2.60 Å)", "Se2": "3 Ti (2 at 2.52 and 1 at 2.55 Å)", "Se3": "1 Co at 2.54 Å and 3 Ti (1 at 2.55, 1 at 2.57 and 1 at 2.60 Å)"}, "shortest_distances_of_other_pairs_Å": {"Ti–Ti": 3.42}, "lowest_mixture_of_other_formulas": [{"formula": "TiSe2", "space_group": "P-3m1", "share_of_atoms": 0.923, "formation_energy_eV_per_atom": -1.297, "structure_is_from": "the Materials Project"}, {"formula": "Co", "share_of_atoms": 0.077}], "energy_above_that_mixture_meV_per_atom": -1}, "structure": {"cell": {"a": 11.996, "b": 7.161, "c": 8.594, "beta": 133.91}, "sites": [["Co", "2a", 0, 0, 0], ["Ti", "4h", 0, 0.2609, 0.5], ["Ti", "4i", 0.2521, 0, 0.0069], ["Se", "4i", 0.0396, 0, 0.3326], ["Se", "4i", 0.456, 0, 0.6683], ["Se", "8j", 0.2062, 0.2506, 0.1684]], "relaxed_in": "r²SCAN", "before_relaxation": {"source": "a calculated one, made by putting other elements into a structure from the Materials Project or the Crystallography Open Database and relaxing it with the learned potential PET-OMat", "space_group": "C2/m", "cell": {"a": 11.896, "b": 7.122, "c": 8.528, "beta": 133.82}, "sites": [["Co", "2a", 0, 0, 0], ["Ti", "4h", 0, 0.2616, 0.5], ["Ti", "4i", 0.2541, 0, 0.0075], ["Se", "4i", 0.0417, 0, 0.3312], ["Se", "4i", 0.4515, 0, 0.6675], ["Se", "8j", 0.2022, 0.2491, 0.1681]]}}, "notes_on_the_results": {"notes": ["Through its 6 Se, Co shares faces with 2 Ti, and corners with 12 Ti. Through its 6 Se, Ti1 shares edges with 6 Ti, and corners with 4 Co. Through its 6 Se, Ti2 shares a face with 1 Co, edges with 6 Ti, and corners with 2 Co.", "The formation energy is relative to ferromagnetic fcc Co (lower in r²SCAN than its usual form), ω-Ti (lower in r²SCAN than its usual form) and trigonal Se.", "The relaxed crystal is itself among the listed phases, one built by analogy with a form of CoTi₄S₈.", "The magnetic order is undecided, since the lowest states are too close to rank with confidence."]}, "run_times": {"relaxation_and_ground_state": ["The learned potential PET-OMat, first guess at the structure, which DFT may not use (13 atoms): 8 s on 4 vCPUs (Intel Xeon).", "r²SCAN single point (13 atoms, 32 k-points, spin-polarised): 24 s on 4 vCPUs (AMD EPYC).", "r²SCAN single point, 14 runs: from 9 s (13 atoms, 180 k-points, light settings) to 2.2 min (52 atoms, 96 k-points, spin-polarised) on 16 vCPUs (AMD EPYC), summing to 9.3 min.", "r²SCAN relaxation, 2 runs (spin-polarised): 36 s (13 atoms, 180 k-points, 6 steps) and 1.7 min (52 atoms, 50 k-points, 4 steps) on 16 vCPUs (AMD EPYC).", "r²SCAN single point with band energies (13 atoms, 384 k-points, bands at 216 k-points, spin-polarised): 52 s on 16 vCPUs (AMD EPYC).", "Together these used 3.3 vCPU-hours."]}}